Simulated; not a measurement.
{"formula": "AgTiVO5", "space_group": "C2/c", "property": "lattice thermal conductivity", "of": {"temperature_K": 300}, "method": {"name": "harmonic phonons by finite displacements in r²SCAN", "program": "Our DFT code for the forces and phonopy 4.13 for the interpolation, with our own scripts for the force constants and sums", "known_error": "In our tests of r²SCAN, 11 of 136 crystals with a measured structure had an imaginary mode, and in 7 crystals whose lowest mode was at 20i to 73i cm⁻¹, VASP's lay within 9 cm⁻¹ of it."}, "notes": ["The remaining notes are on the crystal's structure and ground state.", "r²SCAN puts Cu's and Ag's filled d levels too high, so such a compound's gap is typically 0.8 to 1.5 eV too narrow, and can close."], "caution": "Some of these results are doubtful; see the notes after them.", "values": {"conductivity_W_per_m_K": null}, "structure": {"cell": {"a": 6.849, "b": 8.91, "c": 7.201, "beta": 113.61}, "sites": [["Ag", "4e", 0, 0.3223, 0.25], ["Ti", "4a", 0, 0, 0], ["V", "4e", 0, 0.6787, 0.25], ["O", "4e", 0, 0.061, 0.25], ["O", "8f", 0.0977, 0.2067, 0.6161], ["O", "8f", 0.1994, 0.4328, 0.9123]], "relaxed_in": "r²SCAN", "starting_structure": "a calculated one from the Alexandria database"}, "ground_state": {"method": "r²SCAN", "program": "our DFT code", "energy_above_hull_meV_per_atom": 27, "magnetic_order": "none"}, "notes_on_the_results": {"notes": ["No conductivity was calculated, since the Boltzmann equation needs every phonon to be real.", "There are imaginary modes at 3 of the 6 wavevectors that were calculated. The lowest calculated mode is 206i cm⁻¹ at Γ. It has 67% of its kinetic energy on Ti and 29% on O, and moves the atoms mostly along c. Ti moves furthest. So the crystal would distort at 0 K, unless zero-point motion prevents it. Heat can make such a structure stable, which harmonic phonons can't show."]}, "run_times": {"this_property": ["Our DFT code, r²SCAN single point (16 atoms, 128 k-points): 29 s on 4 vCPUs (Intel Xeon).", "Our DFT code, r²SCAN single point, 122 runs: from 9 s (16 atoms, 128 k-points) to 37 s (32 atoms, 64 k-points) on 16 vCPUs (AMD EPYC), summing to 47 min.", "Our DFT code, r²SCAN DFPT permittivity and Born charges with their ground state (16 atoms, 84 k-points, further k-points of its own for the field's response): 29 s on 16 vCPUs (AMD EPYC).", "phonopy, phonon spectrum and thermal properties from given force constants (16 atoms): 5 s on 4 vCPUs (AMD EPYC).", "phonopy, phonon density of states from given force constants (16 atoms): 3 s on 4 vCPUs (AMD EPYC).", "Together these used 13 vCPU-hours."]}}